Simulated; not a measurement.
{"formula": "Pb4GaSb3O13", "space_group": "R3m", "property": "band gap", "method": {"name": "HSE06, without phonons or spin–orbit coupling, but for the values that name the coupling", "program": "dft", "known_error": "In our tests on 31 oxides and halides of Zn, Cd, Ga, In, Ge, Sn or Sb, HSE06's gap was nearly always narrower than the measured one, by 0.55 eV on average."}, "notes": ["HSE06's band edges were sought on its k-mesh, at points where the ground state's bands lie at or near their edges, and where its own levels pointed to a narrower gap. So a place that symmetry doesn't fix is usually taken from those bands, and is only rough.", "The change that spin–orbit coupling makes to the gap is from HSE06 made self-consistent with it.", "Coordinates of k are in the reciprocal axes of the conventional cell."], "structure": {"cell": {"a": 7.444, "c": 17.982}, "sites": [["Pb", "3a", 0, 0, 0], ["Pb", "9b", 0.1643, 0.8357, 0.8365], ["Ga", "3a", 0, 0, 0.5018], ["Sb", "9b", 0.1662, 0.8338, 0.336], ["O", "3a", 0, 0, 0.1261], ["O", "9b", 0.1306, 0.8694, 0.4415], ["O", "9b", 0.132, 0.868, 0.6928], ["O", "9b", 0.2007, 0.7993, 0.2296], ["O", "9b", 0.203, 0.797, 0.9801]], "relaxed_in": "r²SCAN", "starting_structure": "a calculated one from the Materials Project"}, "values": {"band_gap_eV": 2.22, "gap_type": "indirect", "valence_top_at": "near k = (0, 0.59, 0.32)", "conduction_bottom_at": "Γ", "least_direct_gap_eV": 2.83, "least_direct_gap_at": "Γ", "band_gap_with_spin_orbit_eV": 2.1, "least_direct_gap_with_spin_orbit_eV": 2.72}, "ground_state": {"method": "r²SCAN", "program": "dft", "energy_above_hull_meV_per_atom": 0, "band_gap_eV": 1.61, "band_gap_with_spin_orbit_eV": 1.49, "magnetic_order": "none"}, "run_times": {"this_property": ["HSE06 single point with band energies, 2 runs (21 atoms): 25 s (16 k-points, bands at 1 k-point) and 73 s (3×3×3 k-mesh, bands at 4 k-points) on 16 vCPUs (Intel Xeon).", "HSE06+SOC single point with band energies (21 atoms, 16 k-points, bands at 1 k-point): 1.8 min on 32 vCPUs (Intel Xeon).", "Together these used 85 vCPU-minutes."]}}